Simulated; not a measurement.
{"formula": "YCo3B2", "space_group": "P6/mmm", "property": "formation and cohesive energy", "units": {"formation energy": "eV per atom", "cohesive energy": "eV per atom"}, "notes": ["The measured volume is a single paper's, mostly at room temperature, and other papers' can differ from it by 1 or 2%.", "These energies are for 0 K, without zero-point motion, and without spin–orbit coupling unless their method names it.", "The starting structure is a measured one from the Crystallography Open Database, with 6 atoms in the primitive cell.", "Each ground state has the lowest of a few collinear magnetic orders, which needn't be the real crystal's.", "A method without structure_from relaxed the crystal itself. Its time sums all of its runs on this crystal, with any search of magnetic orders. A method with structure_from starts from that ground state, whose runs its time leaves out, and so does one with relaxed_again_from, which then relaxes the crystal by its own method. Runs on elements and free atoms, which many crystals share, are mostly left out too. Machines differ, so like runs' times can differ severalfold. K-points are counted before symmetry."], "calculated": {"the local density approximation": [{"method": "LDA", "program": "our DFT code", "notes": ["Its PAW files were made for PBE, and in tests two programs' LDA formation energies typically differed by 0.01 eV per atom, and by 0.02 in oxides."], "values": {"formation energy": -0.603}, "volume_above_measured_percent": -8.3, "magnetic_order": "none", "vCPU_hours": 0.18, "longest_run": "Our DFT code, LDA single point (12 atoms, 384 k-points, spin-polarised, light settings): 61 s on 4 vCPUs (Intel Xeon)"}], "GGAs": [{"method": "BLYP", "program": "our DFT code", "values": {"formation energy": -0.441}, "volume_above_measured_percent": 1.2, "magnetic_order": "none", "vCPU_hours": 0.17, "longest_run": "Our DFT code, BLYP single point (12 atoms, 288 k-points, spin-polarised, light settings): 25 s on 4 vCPUs (AMD EPYC)"}, {"method": "PBE", "program": "our DFT code", "values": {"formation energy": -0.493}, "volume_above_measured_percent": -2.6, "magnetic_order": "none", "vCPU_hours": 0.17, "longest_run": "Our DFT code, PBE single point (12 atoms, 288 k-points, spin-polarised, light settings): 35 s on 4 vCPUs (Intel Xeon)"}, {"method": "PBEsol", "program": "our DFT code", "values": {"formation energy": -0.558}, "volume_above_measured_percent": -5.8, "magnetic_order": "none", "vCPU_hours": 0.14, "longest_run": "Our DFT code, PBEsol single point (12 atoms, 288 k-points, spin-polarised, light settings): 22 s on 4 vCPUs (AMD EPYC)"}, {"method": "revPBE", "program": "our DFT code", "values": {"formation energy": -0.466}, "volume_above_measured_percent": -1.1, "magnetic_order": "none", "vCPU_hours": 0.23, "longest_run": "Our DFT code, revPBE single point (12 atoms, 288 k-points, spin-polarised, light settings): 65 s on 4 vCPUs (Intel Xeon)"}, {"method": "RPBE", "program": "our DFT code", "values": {"formation energy": -0.454}, "volume_above_measured_percent": -0.5, "magnetic_order": "none", "vCPU_hours": 0.2, "longest_run": "Our DFT code, RPBE single point (12 atoms, 294 k-points, spin-polarised, light settings): 36 s on 4 vCPUs (Intel Xeon)"}], "GGAs with dispersion forces": [{"method": "BEEF-vdW", "program": "VASP 6.6.1", "values": {"formation energy": -0.447}, "volume_above_measured_percent": -1.7, "magnetic_order": "none"}, {"method": "optB86b-vdW", "program": "VASP 6.6.1", "values": {"formation energy": -0.529}, "volume_above_measured_percent": -3.9, "magnetic_order": "none"}, {"method": "PBE+D3", "program": "our DFT code", "values": {"formation energy": -0.543}, "volume_above_measured_percent": -5.3, "magnetic_order": "none", "vCPU_hours": 0.15, "longest_run": "Our DFT code, PBE+D3 single point (12 atoms, 288 k-points, spin-polarised, light settings): 25 s on 4 vCPUs (AMD EPYC)"}, {"method": "rev-vdW-DF2", "program": "VASP 6.6.1", "values": {"formation energy": -0.527}, "volume_above_measured_percent": -3.8, "magnetic_order": "none"}, {"method": "revPBE+D3", "program": "our DFT code", "values": {"formation energy": -0.557}, "volume_above_measured_percent": -6.2, "magnetic_order": "none", "vCPU_hours": 0.17, "longest_run": "Our DFT code, revPBE+D3 single point (12 atoms, 288 k-points, spin-polarised, light settings): 25 s on 4 vCPUs (AMD EPYC)"}, {"method": "rVV10", "program": "VASP 6.6.1", "values": {"formation energy": -0.453}, "volume_above_measured_percent": -1.2, "magnetic_order": "none"}, {"method": "vdW-DF-cx", "program": "VASP 6.6.1", "values": {"formation energy": -0.55}, "volume_above_measured_percent": -4.8, "magnetic_order": "none"}, {"method": "vdW-DF2", "program": "VASP 6.6.1", "values": {"formation energy": -0.397}, "volume_above_measured_percent": 3.1, "magnetic_order": "none"}, {"method": "vdW-DF3-opt2", "program": "VASP 6.6.1", "values": {"formation energy": -0.532}, "volume_above_measured_percent": -4.1, "magnetic_order": "none"}], "meta-GGAs": [{"method": "LAK", "program": "VASP 6.6.1", "values": {"formation energy": -0.197}, "volume_above_measured_percent": 1.1, "magnetic_order": "antiferromagnetic, undecided", "notes_on_the_results": {"notes": ["Its formation energy is from hcp Y (space group P6_3/mmc, ferromagnetic in LAK, unlike the real metal), ferromagnetic fcc Co (space group Fm-3m; LAK puts this form 66 meV per atom lower than hcp Co) and α-rhombohedral B (space group R-3m)."]}}, {"method": "MS2", "program": "VASP 6.6.1", "notes": ["In our tests on magnetic metals, MS2's runs in VASP on one structure settled in states up to 0.17 eV per atom apart."], "values": {"formation energy": -0.367}, "volume_above_measured_percent": -3.9, "magnetic_order": "antiferromagnetic", "notes_on_the_results": {"notes": ["Its formation energy is from hcp Y (space group P6_3/mmc, ferromagnetic in MS2, unlike the real metal), ferromagnetic fcc Co (space group Fm-3m, not its usual form) and α-rhombohedral B (space group R-3m)."]}}, {"method": "revTPSS", "program": "VASP 6.6.1", "notes": ["In our tests this functional took one or more elements, which it isn't run on, to energies that seem too low by over 0.1 eV per atom. A compound could do the same."], "values": {"formation energy": -0.519}, "volume_above_measured_percent": -5.5, "magnetic_order": "none"}, {"method": "r²SCAN", "program": "our DFT code", "values": {"formation energy": -0.404, "cohesive energy": 5.52}, "volume_above_measured_percent": -3.8, "magnetic_order": "antiferromagnetic", "vCPU_hours": 0.8, "H100_GPU_hours": 0.0012, "longest_run": "Our DFT code, r²SCAN relaxation (12 atoms, 850 k-points, spin-polarised, 5 steps): 5.7 min on 4 vCPUs (AMD EPYC 7R13)", "notes_on_the_results": {"notes": ["Its formation energy is from hcp Y (space group P6_3/mmc, ferromagnetic in r²SCAN, unlike the real metal; the moments lower it by about 40 meV per atom), ferromagnetic fcc Co (space group Fm-3m, lower in r²SCAN than its usual form) and α-rhombohedral B (space group R-3m)."]}}, {"method": "r²SCAN", "program": "VASP 6.6.1", "values": {"formation energy": -0.405, "cohesive energy": 5.5}, "volume_above_measured_percent": -3.8, "magnetic_order": "antiferromagnetic", "notes_on_the_results": {"notes": ["Its formation energy is from hcp Y (space group P6_3/mmc, ferromagnetic in r²SCAN, unlike the real metal; the moments lower it by about 40 meV per atom), ferromagnetic fcc Co (space group Fm-3m, lower in r²SCAN than its usual form) and α-rhombohedral B (space group R-3m)."]}}, {"method": "r²SCAN+D3", "program": "our DFT code", "values": {"formation energy": -0.429}, "volume_above_measured_percent": -5.1, "magnetic_order": "antiferromagnetic", "vCPU_hours": 0.52, "longest_run": "Our DFT code, r²SCAN+D3 single point (12 atoms, 288 k-points, spin-polarised, light settings): 59 s on 4 vCPUs (AMD EPYC)", "notes_on_the_results": {"notes": ["Its formation energy is from hcp Y (space group P6_3/mmc, ferromagnetic in r²SCAN+D3, unlike the real metal; the moments lower it by about 40 meV per atom), ferromagnetic fcc Co (space group Fm-3m; r²SCAN+D3 puts this form 24 meV per atom lower than hcp Co) and α-rhombohedral B (space group R-3m)."]}}, {"method": "r²SCAN+D4", "program": "our DFT code", "values": {"formation energy": -0.426}, "volume_above_measured_percent": -4.7, "magnetic_order": "antiferromagnetic", "vCPU_hours": 0.54, "longest_run": "Our DFT code, r²SCAN+D4 single point (12 atoms, 288 k-points, spin-polarised, light settings): 50 s on 4 vCPUs (AMD EPYC)", "notes_on_the_results": {"notes": ["Its formation energy is from hcp Y (space group P6_3/mmc, ferromagnetic in r²SCAN+D4, unlike the real metal; the moments lower it by about 40 meV per atom), ferromagnetic fcc Co (space group Fm-3m; r²SCAN+D4 puts this form 26 meV per atom lower than hcp Co) and α-rhombohedral B (space group R-3m)."]}}, {"method": "r²SCAN+rVV10", "program": "our DFT code", "values": {"formation energy": -0.418, "cohesive energy": 5.74}, "volume_above_measured_percent": -4.5, "magnetic_order": "antiferromagnetic", "vCPU_hours": 0.94, "longest_run": "Our DFT code, r²SCAN+rVV10 single point (12 atoms, 288 k-points, spin-polarised, light settings): 60 s on 16 vCPUs (AMD EPYC)", "notes_on_the_results": {"notes": ["Its formation energy is from hcp Y (space group P6_3/mmc, ferromagnetic in r²SCAN+rVV10, unlike the real metal; the moments lower it by about 40 meV per atom), ferromagnetic fcc Co (space group Fm-3m, lower in r²SCAN+rVV10 than its usual form) and α-rhombohedral B (space group R-3m)."]}}], "hybrid functionals": [{"method": "B3LYP", "program": "our DFT code", "values": {"formation energy": -0.291}, "volume_above_measured_percent": -0.2, "magnetic_order": "antiferromagnetic", "vCPU_hours": 20, "longest_run": "Our DFT code, B3LYP relaxation (12 atoms, 162 k-points, spin-polarised, 6 steps): 25 min on 16 vCPUs (AMD EPYC)", "notes_on_the_results": {"notes": ["Its formation energy is from hcp Y (space group P6_3/mmc, antiferromagnetic in the lowest state that our search found in B3LYP, unlike the real metal), ferromagnetic fcc Co (space group Fm-3m; B3LYP puts this form 191 meV per atom lower than hcp Co) and α-rhombohedral B (space group R-3m)."]}}, {"method": "HSE06+D3", "program": "our DFT code", "values": {"formation energy": -0.361}, "volume_above_measured_percent": -5.7, "magnetic_order": "antiferromagnetic", "vCPU_hours": 11, "longest_run": "Our DFT code, HSE06+D3 relaxation (12 atoms, 162 k-points, spin-polarised, 5 steps): 20 min on 16 vCPUs (AMD EPYC)", "notes_on_the_results": {"notes": ["Its formation energy is from hcp Y (space group P6_3/mmc, antiferromagnetic in the lowest state that our search found in HSE06+D3, unlike the real metal), ferromagnetic fcc Co (space group Fm-3m; HSE06+D3 puts this form 180 meV per atom lower than hcp Co) and α-rhombohedral B (space group R-3m)."]}}, {"method": "HSEsol", "program": "our DFT code", "values": {"formation energy": -0.342}, "volume_above_measured_percent": -5.1, "magnetic_order": "antiferromagnetic", "vCPU_hours": 14, "longest_run": "Our DFT code, HSEsol relaxation (12 atoms, 162 k-points, spin-polarised, 5 steps): 23 min on 16 vCPUs (AMD EPYC)", "notes_on_the_results": {"notes": ["Its formation energy is from hcp Y (space group P6_3/mmc, ferromagnetic in the lowest state that our search found in HSEsol, unlike the real metal), ferromagnetic fcc Co (space group Fm-3m; HSEsol puts this form 172 meV per atom lower than hcp Co) and α-rhombohedral B (space group R-3m)."]}}, {"method": "r²SCAN0", "program": "our DFT code", "values": {"formation energy": -0.271}, "volume_above_measured_percent": 2.8, "magnetic_order": "antiferromagnetic", "vCPU_hours": 26, "longest_run": "Our DFT code, r²SCAN0 relaxation (12 atoms, 162 k-points, spin-polarised, 6 steps): 32 min on 16 vCPUs (AMD EPYC)", "notes_on_the_results": {"notes": ["Its formation energy is from hcp Y (space group P6_3/mmc, antiferromagnetic in the lowest state that our search found in r²SCAN0, unlike the real metal), hcp Co (space group P6_3/mmc, antiferromagnetic in the lowest state that our search found in r²SCAN0, unlike the real metal) and α-rhombohedral B (space group R-3m)."]}}, {"method": "r²SCANh", "program": "our DFT code", "values": {"formation energy": -0.32}, "volume_above_measured_percent": -3.2, "magnetic_order": "antiferromagnetic", "vCPU_hours": 11, "longest_run": "Our DFT code, r²SCANh relaxation (12 atoms, 162 k-points, spin-polarised, 5 steps): 11 min on 16 vCPUs (AMD EPYC)", "notes_on_the_results": {"notes": ["Its formation energy is from hcp Y (space group P6_3/mmc, ferromagnetic in the lowest state that our search found in r²SCANh, unlike the real metal; the moments lower it by about 75 meV per atom), ferromagnetic fcc Co (space group Fm-3m; r²SCANh puts this form 136 meV per atom lower than hcp Co) and α-rhombohedral B (space group R-3m)."]}}]}, "without_a_value": [{"methods": ["HSE06 in our DFT code", "PBE0 in our DFT code"], "why": "It gave no result. The electrons did not reach self-consistency."}, {"methods": ["AM05 in VASP"], "why": "Our set-up doesn't run it."}, {"methods": ["optB88-vdW in VASP"], "why": "Our set-up doesn't run it."}, {"methods": ["PBE+U in our DFT code"], "why": "Our set-up doesn't run it: PBE+U's Hubbard U and elements' energies were fitted to oxides, and don't hold in an alloy."}, {"methods": ["SCAN in VASP"], "why": "Our set-up doesn't run it."}, {"methods": ["OFR2 in VASP"], "why": "Our set-up doesn't run it."}]}